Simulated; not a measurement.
{"formula": "Mg2Ga7", "space_group": "P-31m", "property": "Bader charges", "method": {"name": "r²SCAN, with Bader's analysis of the density", "program": "our DFT code", "known_error": "In our tests on over 100 crystals, our DFT code's and VASP's mean charges of an element differed by 0.01 e in the median, and by about 0.3 e at most, in perchlorates, where our DFT code's match a calculation with all the electrons."}, "notes": ["Sites are numbered by element in the order of the structure's list, and are given only where an element's atoms differ by 0.05 e or more.", "A Bader charge is not an oxidation state: in a salt it's usually smaller, and in an alloy it also counts how the atoms share the space.", "Our own script averages the atoms' charges, and gives any maximum of the density on a bond between two like atoms of a non-metal or metalloid to those atoms.", "Electrons between the atoms, as in an electride, count as an atom's unless the density has a maximum there."], "values": {"mean_charges_e": {"Mg": 1.52, "Ga": -0.43}, "charges_of_unlike_sites_e": {"Ga1": -0.27, "Ga2": -0.46}, "mean_basin_volumes_Å3": {"Mg": 7.0, "Ga": 22.1}}, "structure": {"cell": {"a": 5.647, "c": 6.11}, "sites": [["Mg", "2c", "1/3", "2/3", 0], ["Ga", "1a", 0, 0, 0], ["Ga", "6k", 0.3247, 0, 0.3438]], "relaxed_in": "r²SCAN", "starting_structure": "a calculated one from the Alexandria database"}, "ground_state": {"method": "r²SCAN", "program": "our DFT code", "energy_above_hull_meV_per_atom": 127, "magnetic_order": "none"}, "run_times": {"this_property": ["Our DFT code, r²SCAN single point with Bader charges (9 atoms, 648 k-points): 21 s on 4 vCPUs (AMD EPYC)."]}}